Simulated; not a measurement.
{"formula": "GdAgSi", "space_group": "P-62m", "property": "plasma frequency and Fermi velocity", "method": {"name": "r²SCAN", "program": "The DFT code and BoltzTraP2 26.3.1", "known_error": "In our tests on 28 metals, its plasma frequencies missed the measured ones by 13% in the median and were mostly too high, most of all in the magnets Fe and FeSn, at 1.7 and 2.6 times the measured."}, "notes": ["BoltzTraP2 interpolated the bands from 1176 irreducible k-points. The sums over the Fermi surface are at 300 K, without spin–orbit coupling, averaged over magnetic domains. The plasma frequency is Drude's, unscreened. All electrons are taken to have one mean free path λ, which isn't calculated. Correlations that make electrons heavier are left out.", "These are the figures of the magnetic order that is given, and can change much with that order.", "The remaining notes are on the crystal's structure and ground state.", "r²SCAN can choose the wrong magnetic order in a metal."], "caution": "Some of these results are doubtful; see the notes after them.", "values": {"plasma_frequency_eV": 1.02, "rms_fermi_velocity_1e5_m_per_s": 2.84, "resistivity_times_mean_free_path_1e-16_ohm_m2": 148, "lowest_plasma_frequency_eV": 0.79, "highest_plasma_frequency_eV": 1.37, "resistivity_times_mean_free_path_along_best_axis_1e-16_ohm_m2": 98.9, "resistivity_times_mean_free_path_along_worst_axis_1e-16_ohm_m2": 198}, "structure": {"cell": {"a": 7.087, "c": 4.226}, "sites": [["Gd", "3f", 0.4173, 0, 0], ["Ag", "3g", 0.7512, 0, 0.5], ["Si", "1a", 0, 0, 0], ["Si", "2d", "1/3", "2/3", 0.5]], "relaxed_in": "r²SCAN", "starting_structure": "a calculated one from the Materials Project"}, "ground_state": {"method": "r²SCAN", "program": "dft", "energy_above_hull_meV_per_atom": 0, "magnetic_order": "antiferromagnetic", "kind_of_order_is_decided_in_this_method": false}, "notes_on_the_results": {"notes": ["The plasma frequency is 0.79 eV in the ab plane and 1.37 along c, with a root mean square of 1.02. On their own k-mesh, these sums have 0.10 states per eV and atom at the Fermi level.", "The resistivity times λ is 198 × 10⁻¹⁶ Ω m² in the ab plane and 98.9 along c, with a harmonic mean of 148.", "In this method it has few carriers, whose number rests on a slight overlap of the bands, so these figures are only rough.", "The remaining notes are on the crystal's structure and ground state.", "Learned potentials relaxed some other structures of this formula and put them higher, and DFT didn't calculate them, so one may still be lower.", "The magnetic order is undecided, since the lowest states are too close to rank with confidence."]}, "run_times": {"this_property": ["r²SCAN single point with band energies, 14 runs (18 atoms, 288 k-points, spin-polarised): from 86 s (bands at 64 k-points) to 3.9 min (bands at 294 k-points) on 16 vCPUs (AMD EPYC), summing to 36 min.", "BoltzTraP2, band interpolation and Boltzmann transport, 4 runs (18 atoms, 16 bands): from 3 s (64 irreducible k-points) to 8 s (1,176 irreducible k-points) on 4 vCPUs (AMD EPYC), summing to 18 s.", "Together these used 9.7 vCPU-hours."]}}